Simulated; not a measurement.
{"formula": "PrCu3Fe4O12", "space_group": "Im-3", "property": "relaxed structure and formation energy", "method": {"name": "r²SCAN+U (U = 2.5 eV on Fe)", "program": "our DFT code", "known_error": "On oxides and halides with a U in our tests, it missed measured formation enthalpies by 0.03 eV per atom and volumes by 1% on average. Its competing phases and elements may have used any of our builds. Put on one zero, their energies agreed within 0.13 meV per atom in nine of ten, but about one magnetic run in fifty ended in another state."}, "notes": ["A learned potential took the relaxation's first steps, and DFT finished it. No distortion of lower symmetry was looked for, except any that an order of spins or orbitals brings, so the crystal may be unstable against one.", "The hull is built from a list of measured and predicted phases of these elements, in the same method. Most of those were relaxed by a learned potential and then loosely by DFT, which in a few left the potential's cell as it was.", "The energies of the metals with a U, and of O₂, F₂ and Cl₂, each have a shift that is fitted to measured formation enthalpies.", "The measured crystal that matches it was made under high pressure, and may be only metastable at normal pressure.", "The formation energy is relative to double hcp Pr, fcc Cu, Fe's fitted energy and O₂'s fitted energy.", "Our list of phases has no other structure of this formula, so none was compared.", "Pr is calculated as trivalent, with its 4f electrons held in the core, so their moment and levels are left out. Its PAW file is pslibrary's, regenerated with an added f projector that was set by agreement with VASP.", "Its gap is called direct or indirect in the zone of the magnetic cell, which is twice as large as the crystal's primitive cell and folds its bands.", "In our tests on oxides, the gap in r²SCAN with a U missed measured ones by 0.5 eV on average, and was about as often too wide as too narrow.", "r²SCAN+U can choose the wrong magnetic order, or give one to a crystal that really has none."], "values": {"formation_energy_eV_per_atom": -1.61, "energy_above_hull_meV_per_atom": 0, "band_gap_eV": 1.03, "gap_is_direct": false, "least_direct_gap_eV": 1.04, "density_g_per_cm3": 6.09, "volume_Å3_per_atom": 10.18, "magnetic_order_without_4f_moments": "antiferromagnetic", "kind_of_order_is_decided_in_this_method": true, "net_moment_without_4f_moments_μB_per_formula_unit": 0.0, "dimensions_of_bonding": 3, "is_polar": false, "nearest_neighbours_Å": {"Cu–O": 1.86, "Fe–O": 2.01, "Pr–O": 2.62}, "neighbours": {"Pr": "12 O at 2.62 Å [PrO₁₂ icosahedron]", "Cu": "4 O at 1.86 Å [CuO₄ square, angles 83 to 97°]", "Fe": "6 O at 2.01 Å [FeO₆ octahedron]", "O": "1 Cu at 1.86 Å, 2 Fe at 2.01 Å and 1 Pr at 2.62 Å"}, "shortest_distances_of_other_pairs_Å": {"Pr–Fe": 3.21, "Cu–Fe": 3.21, "Pr–Cu": 3.71, "Cu–Cu": 3.71, "Fe–Fe": 3.71}, "lowest_mixture_of_other_formulas": [{"formula": "Fe2O3", "space_group": "R-3c", "share_of_atoms": 0.5, "formation_energy_eV_per_atom": -1.703, "structure_is_from": "the Materials Project"}, {"formula": "PrCu2O4", "space_group": "I4_1/a", "share_of_atoms": 0.28, "formation_energy_eV_per_atom": -1.907, "structure_is_from": "the Materials Project"}, {"formula": "PrCu7O12", "space_group": "Im-3", "share_of_atoms": 0.2, "formation_energy_eV_per_atom": -1.114, "structure_is_by_analogy": true}, {"formula": "O2", "share_of_atoms": 0.02}], "energy_above_that_mixture_meV_per_atom": -2}, "measured": ["Measured at 300 K: a = 7.404 Å (Yamada et al., Inorganic Chemistry, 2013; COD 4336923). That crystal was made under high pressure. The relaxed volume is 0.3% larger. In the measured cell, the relaxed fractional coordinates put every atom within 0.03 Å of its measured place.", "Measured: volume 10.11 Å³/atom (100 K, diffraction)."], "structure": {"cell": {"a": 7.412}, "sites": [["Pr", "2a", 0, 0, 0], ["Cu", "6b", 0, 0.5, 0.5], ["Fe", "8c", 0.25, 0.25, 0.25], ["O", "24g", 0, 0.1667, 0.312]], "relaxed_in": "r²SCAN+U (U = 2.5 eV on Fe)", "before_relaxation": {"source": "a measured one from the Crystallography Open Database", "space_group": "Im-3", "cell": {"a": 7.404}, "sites": [["Pr", "2a", 0, 0, 0], ["Cu", "6b", 0, 0.5, 0.5], ["Fe", "8c", 0.25, 0.25, 0.25], ["O", "24g", 0, 0.1692, 0.3092]]}}, "notes_on_the_results": {"notes": ["Through its 12 O, Pr shares faces with 8 Fe, and edges with 6 Cu. Through its 4 O, Cu shares edges with 2 Pr, and corners with 8 Fe. Through its 6 O, Fe shares faces with 2 Pr, and corners with 6 Cu and 6 Fe (Fe–O–Fe 135°).", "The relaxed crystal is itself among the listed phases, one from the Materials Project, and the Materials Project or the COD lists a sample in its space group.", "Holding 4f in the core leaves false steps in formation energy from one lanthanide to the next. In our tests against measurement, and relative to La₂O₃, the sesquioxides in plain r²SCAN are bound too weakly by 0.4 eV for each Pr, 0.25 for Nd and 0.1 for Sm, and too strongly by up to 0.1 for Tb to Er and 0.2 for Tm. Gd's and Lu's, with 4f in the valence, are 0.15 and 0.2 too weak on that scale. The steps are smaller in alloys. The energy above the hull mostly cancels these steps. r²SCAN binds monovalent Cu in oxides too weakly against divalent Cu and the metal, by about 0.1 eV for each Cu atom in our test against measurement. So it makes Cu₂O unstable against CuO and Cu, though the real one is stable. A frozen 4f shell overstates the lanthanides' contraction. In our r²SCAN tests against measured cells, insulators' volumes were typically 2% too large with Pr or Nd and 1 to 2% too small with Dy to Tm, against 0.5% too large with Y, La or Lu. Pr's filled 4f level can really lie above the anions' bands, and narrow the gap greatly. Pr₂O₃'s measured optical gap is 3.9 eV (quoted by Boust et al., arXiv:2110.00400), while in our test HSE06 gave 5.3 with Pr's 4f shell frozen.", "Occupations of the d shells' natural orbitals, out of 1 for each spin, with U = 2.5 eV on Fe: Fe, majority 1.00, 0.99 × 2, 0.98 × 2 and minority 0.27 × 2, 0.12, 0.09 × 2."]}, "run_times": {"relaxation_and_ground_state": ["The learned potential PET-OMat, first guess at the structure, which DFT may not use (20 atoms): 14 s on 4 vCPUs (AMD EPYC).", "Our DFT code, r²SCAN+U single point, 7 runs (20 atoms): from 9 s (5×5×5 k-mesh, light settings) to 14 s (6×6×6 k-mesh, spin-polarised, light settings) on 4 vCPUs (AMD EPYC), summing to 83 s.", "Our DFT code, r²SCAN+U single point, 8 runs (spin-polarised): from 12 s (20 atoms, 5×5×5 k-mesh, light settings) to 71 s (40 atoms, 108 k-points, light settings) on 16 vCPUs (AMD EPYC), summing to 4.7 min.", "Our DFT code, r²SCAN+U search for the lowest filling of the orbitals (20 atoms, 3×3×3 k-mesh, spin-polarised, light settings): 32 s on 4 vCPUs (AMD EPYC).", "Our DFT code, r²SCAN+U relaxation, 2 runs (spin-polarised): 14 s (40 atoms, 3×3×3 k-mesh, 5 steps) and 17 s (20 atoms, 6×6×6 k-mesh, 6 steps) on 16 vCPUs (AMD EPYC).", "Our DFT code, r²SCAN+U single point with band energies, 2 runs (40 atoms, 5×5×5 k-mesh, spin-polarised): 21 s (bands at 9 k-points) and 22 s (bands at 17 k-points) on 16 vCPUs (AMD EPYC).", "Together these used 1.7 vCPU-hours."]}}